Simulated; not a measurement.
{"formula": "NaNi4P3", "space_group": "P4/mmm", "property": "relaxed structure and formation energy", "method": {"name": "r²SCAN", "program": "dft", "known_error": "On compounds other than oxides and halides in our tests, it missed measured formation enthalpies by 0.06 eV per atom and volumes by 1.6% on average. Its competing phases and elements may have used any of our builds. Put on one zero, their energies agreed within 0.13 meV per atom in nine of ten, but about one magnetic run in fifty ended in another state."}, "notes": ["A learned potential took the relaxation's first steps, and DFT finished it. No distortion of lower symmetry was looked for, except any that an order of spins or orbitals brings, so the crystal may be unstable against one.", "The hull is built from a list of measured and predicted phases of these elements, in the same method. Most of those were relaxed by a learned potential and then loosely by DFT, which in a few left the potential's cell as it was.", "In our tests the cohesive energies of 22 transition metals missed by 0.4 eV per atom on average, and a compound carries its elements' errors in proportion.", "The states at the Fermi level are averaged over about 0.1 eV.", "A label such as P1 counts that element's sites, in the structure's order.", "The formation energy is relative to bcc Na, ferromagnetic fcc Ni and black P (measured enthalpies usually start from red P or else from white P, which lies higher).", "Our list of phases has no other structure of this formula, so none was compared."], "values": {"formation_energy_eV_per_atom": -0.56, "energy_above_hull_meV_per_atom": 2, "cohesive_energy_eV_per_atom": 4.29, "band_gap_eV": 0.0, "states_at_fermi_level_per_eV_per_atom": 0.58, "unenhanced_sommerfeld_coefficient_mJ_per_K2_per_mol_of_atoms": 1.36, "density_g_per_cm3": 5.69, "volume_Å3_per_atom": 12.79, "magnetic_order": "none", "dimensions_of_bonding": 3, "is_polar": false, "nearest_neighbours_Å": {"Ni–P": 2.22, "Na–P": 2.9}, "neighbours": {"Na": "8 P at 2.90 Å [2 more P at 3.57 Å]", "Ni": "4 P (2 at 2.22 and 2 at 2.28 Å) and 5 Ni (1 at 2.55 and 4 at 2.68 Å) [NiP₄ tetrahedron, angles 107 to 117°]", "P1": "8 Ni at 2.28 Å", "P2": "4 Ni at 2.22 Å, 1 P at 2.26 Å and 4 Na at 2.90 Å"}, "shortest_distances_of_other_pairs_Å": {"Na–Ni": 2.98, "Na–Na": 3.78}, "lowest_mixture_of_other_formulas": [{"formula": "NaNi5P3", "space_group": "Cmcm", "share_of_atoms": 0.482, "formation_energy_eV_per_atom": -0.569, "structure_is_from": "Alexandria"}, {"formula": "NaNi2P2", "space_group": "I4/mmm", "share_of_atoms": 0.357, "formation_energy_eV_per_atom": -0.578, "structure_is_by_analogy": true}, {"formula": "Ni5P4", "space_group": "P6_3mc", "share_of_atoms": 0.161, "formation_energy_eV_per_atom": -0.504, "structure_is_from": "the Materials Project"}], "energy_above_that_mixture_meV_per_atom": 2}, "structure": {"cell": {"a": 3.784, "c": 7.146}, "sites": [["Na", "1a", 0, 0, 0], ["Ni", "4i", 0, 0.5, 0.3217], ["P", "1b", 0, 0, 0.5], ["P", "2h", 0.5, 0.5, 0.158]], "relaxed_in": "r²SCAN", "before_relaxation": {"source": "a calculated one from the Alexandria database", "space_group": "P4/mmm", "cell": {"a": 3.823, "c": 7.2}, "sites": [["Na", "1a", 0, 0, 0], ["Ni", "4i", 0, 0.5, 0.3211], ["P", "1b", 0, 0, 0.5], ["P", "2h", 0.5, 0.5, 0.1583]]}}, "notes_on_the_results": {"notes": ["Through its 8 P, Na shares faces with 4 Na, edges with 4 Na and 8 Ni, and corners with 16 Ni. Through its 4 P, Ni shares edges with 2 Na and 5 Ni, and corners with 4 Na and 10 Ni (Ni–P–Ni 108 to 180°).", "The relaxed crystal is itself among the listed phases, one from Alexandria.", "No lower state came from starting with parallel or opposed spins. The first, coarse run had moments, which died in the relaxation."]}, "run_times": {"relaxation_and_ground_state": ["The learned potential PET-OMat, first guess at the structure, which DFT may not use (8 atoms): 11 s on 4 vCPUs (Intel Xeon).", "r²SCAN single point, 12 runs: from 3 s (8 atoms, 392 k-points, light settings) to 27 s (16 atoms, 147 k-points, spin-polarised, light settings) on 4 vCPUs, summing to 2.3 min.", "r²SCAN relaxation, 2 runs (8 atoms, 384 k-points, spin-polarised, 6 steps): 24 to 26 s each on 4 vCPUs (Intel Xeon Platinum 8488C).", "r²SCAN single point with band energies (8 atoms, 432 k-points, bands at 205 k-points): 18 s on 4 vCPUs (Intel Xeon 6975P-C).", "Together these used 14 vCPU-minutes."]}}